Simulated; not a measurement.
{"formula": "C16H12BrClO2S", "space_group": "P-1", "property": "orbital make-up of the electronic states", "method": {"name": "r²SCAN+rVV10, with Löwdin's projections of the states", "program": "our DFT code", "known_error": "In our tests on 61 crystals, our DFT code and VASP agreed within 0.05 eV on a centre and 1 point on a share nine times in ten, but another choice of orbitals often changes a share by 10 to 60% of itself, and typically moves a centre by 0.1 eV, or by 0.3 for an early metal's d and 0.7 for a metal's p."}, "notes": ["Our DFT code projects the states on free atoms' orbitals, made orthogonal by Löwdin's method, and our own script averages over energy, so counts and shares are approximate.", "A shell's centre is the mean energy of the middle 80% of its filled states, over all its element's atoms, and its marks are the means around their 10% and 90% points. Its count includes its share of the bonds, so a formally empty shell has one too.", "What a shell has below the lowest energy that is counted, as in the 2s bands of N, O and F, is left out, so its count can be short.", "Energies are from the valence-band top, and states are counted down to −12 eV. A shell may have gaps between its marks, so its centre is a mean and needn't be a level. Weight in a distant band can pull a mark far out, and the centre too.", "The shares of the highest filled and the lowest empty state are means over any states that are degenerate with them. Those within 0.3 eV can differ, since a flatter band nearby can outweigh that state.", "The rest of the states lies in shells that aren't named, such as most elements' outer s, or in no orbital, as between the atoms.", "These states are calculated without spin–orbit coupling, which would split Br 4p.", "The remaining notes are on the crystal's structure and ground state.", "In a crystal of molecules, the gap in r²SCAN+rVV10 was typically 35 to 45% narrower than by G₀W₀ in our tests."], "values": {"filled_shells": {"C 2p": {"electrons_per_atom": 2.7, "centre_eV": -4.8, "lower_mark_eV": -9.0, "upper_mark_eV": -0.9}, "H 1s": {"electrons_per_atom": 0.7, "centre_eV": -5.34, "lower_mark_eV": -9.1, "upper_mark_eV": -3.3}, "O 2p": {"electrons_per_atom": 4.4, "centre_eV": -3.98, "lower_mark_eV": -8.2, "upper_mark_eV": -0.7}, "S 3p": {"electrons_per_atom": 2.7, "centre_eV": -5.01, "lower_mark_eV": -8.4, "upper_mark_eV": -0.7}, "Br 4p": {"electrons_per_atom": 5.0, "centre_eV": -2.32, "lower_mark_eV": -5.5, "upper_mark_eV": -0.8}, "Cl 3p": {"electrons_per_atom": 5.1, "centre_eV": -3.2, "lower_mark_eV": -6.4, "upper_mark_eV": -1.4}}, "shares_within_0.3_eV_of_the_valence_band_top_percent": {"C 2p": 51, "O 2p": 22, "S 3p": 10, "Br 4p": 5, "Cl 3p": 3, "H 1s": 2, "the rest": 6}, "shares_within_0.3_eV_of_the_conduction_band_bottom_percent": {"C 2p": 81, "H 1s": 7, "O 2p": 4, "S 3p": 1, "Br 4p": 1, "the rest": 6}, "shares_of_the_highest_filled_state_percent": {"C 2p": 62, "O 2p": 13, "S 3p": 8, "Br 4p": 6, "Cl 3p": 4, "H 1s": 2, "the rest": 5}, "shares_of_the_lowest_empty_state_percent": {"C 2p": 80, "H 1s": 7, "O 2p": 4, "S 3p": 1, "Br 4p": 1, "the rest": 7}}, "structure": {"cell": {"a": 6.066, "b": 9.886, "c": 12.494, "alpha": 83.83, "beta": 79.58, "gamma": 86.61}, "sites": [["C", "2i", 0.0065, 0.2258, 0.0017], ["C", "2i", 0.0148, 0.5558, 0.7842], ["C", "2i", 0.0336, 0.3197, 0.0725], ["C", "2i", 0.0414, 0.1515, 0.5692], ["C", "2i", 0.0547, 0.629, 0.5706], ["C", "2i", 0.113, 0.6599, 0.8301], ["C", "2i", 0.1757, 0.2057, 0.9014], ["C", "2i", 0.1671, 0.3238, 0.4251], ["C", "2i", 0.1769, 0.4801, 0.1452], ["C", "2i", 0.1787, 0.7981, 0.423], ["C", "2i", 0.1872, 0.8488, 0.9675], ["C", "2i", 0.2156, 0.2115, 0.4947], ["C", "2i", 0.2271, 0.6862, 0.4941], ["C", "2i", 0.3059, 0.7349, 0.8006], ["C", "2i", 0.3385, 0.8275, 0.8716], ["C", "2i", 0.3484, 0.5782, 0.1477], ["H", "2i", 0.1192, 0.1347, 0.8522], ["H", "2i", 0.2111, 0.3019, 0.8512], ["H", "2i", 0.2217, 0.9235, 0.0191], ["H", "2i", 0.3013, 0.3752, 0.3688], ["H", "2i", 0.2832, 0.6522, 0.2056], ["H", "2i", 0.3113, 0.8451, 0.363], ["H", "2i", 0.3349, 0.165, 0.9235], ["H", "2i", 0.3862, 0.1709, 0.4912], ["H", "2i", 0.3963, 0.6423, 0.4882], ["H", "2i", 0.401, 0.6302, 0.0665], ["H", "2i", 0.4244, 0.7226, 0.7262], ["H", "2i", 0.4964, 0.5268, 0.1746], ["O", "2i", 0.21, 0.4044, 0.0578], ["O", "2i", 0.3665, 0.4695, 0.6495], ["S", "2i", 0.1166, 0.4831, 0.6613], ["Br", "2i", 0.1123, -0.0024, 0.6633], ["Cl", "2i", 0.4193, 0.0796, 0.1621]], "relaxed_in": "r²SCAN+rVV10", "starting_structure": "a measured one from the Crystallography Open Database"}, "ground_state": {"method": "r²SCAN+rVV10", "program": "our DFT code", "energy_above_hull_meV_per_atom": 243, "magnetic_order": "none"}, "run_times": {"this_property": ["Our DFT code, r²SCAN+rVV10 single point with density of states (66 atoms, 45 k-points, 300-point k-mesh for the density of states): 7.0 min on 16 vCPUs (Intel Xeon)."]}}